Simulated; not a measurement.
{"formula": "NaPdF4", "space_group": "P2_1/c", "property": "band gap", "method": {"name": "HSE06, without phonons or spin–orbit coupling", "program": "dft", "known_error": "In our one test on a magnet of a 4d or 5d metal HSE06's gap was about 2 eV wider than the measured one, and in 44 magnetic insulators of 3d metals it missed by 0.7 eV on average."}, "notes": ["Excitations within a partly filled d shell can absorb light far below this gap.", "Coordinates of k are in the reciprocal axes of the conventional cell.", "The remaining notes are on the crystal's structure and ground state.", "r²SCAN can choose the wrong magnetic order, or give one to a crystal that really has none."], "values": {"band_gap_eV": 2.58, "gap_type": "indirect", "valence_top_at": "zone-boundary point k = (0.5, 0.5, 0)", "conduction_bottom_at": "zone-boundary point k = (0.5, 0.5, −0.5)", "least_direct_gap_eV": 2.73, "least_direct_gap_at": "zone-boundary point k = (0.5, 0.5, −0.5)", "sizes_of_the_largest_moments_within_atomic_spheres_μB": {"Pd": 0.6}}, "structure": {"cell": {"a": 5.89, "b": 4.936, "c": 5.946, "beta": 109.65}, "sites": [["Na", "2a", 0, 0, 0], ["Pd", "2d", 0.5, 0, 0.5], ["F", "4e", 0.1879, 0.1706, 0.3727], ["F", "4e", 0.3624, 0.7363, 0.673]], "relaxed_in": "r²SCAN", "starting_structure": "a calculated one from the Open Quantum Materials Database"}, "ground_state": {"method": "r²SCAN", "program": "dft", "energy_above_hull_meV_per_atom": 11, "band_gap_eV": 0.94, "magnetic_order": "antiferromagnetic"}, "run_times": {"this_property": ["HSE06 single point with band energies (12 atoms, 48 k-points, bands at 5 k-points, spin-polarised): 83 s on 16 vCPUs (Intel Xeon)."]}}